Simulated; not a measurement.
{"formula": "CoGa3", "space_group": "P4_2/mnm", "property": "surface energy and work function", "of": {"face": "(1 1 1)", "termination": "half a plane of Ga, with Ga at 0.17 Å beneath it as cut"}, "method": {"name": "r²SCAN on a slab", "program": "dft", "known_error": "In our r²SCAN tests, work functions were 0.2 eV too low on average and up to 0.7 (37 faces of 16 crystals), and five elements' mean surface energies within 21% of measurement; compounds' are untested."}, "notes": ["The slab has no spin, so any moment that Co would take up at the face is left out.", "The surface stress is rough: in our test on one face of a metal, it went from 0.8 to 1.9 N/m with the mesh and the thickness.", "The cut leaves half of one plane on each side, and a face that ends in a whole plane can have very different values.", "The cut breaks 20.7 Ga–Ga (2.66 to 2.87 Å), 14.8 Co–Ga (2.33 to 2.46 Å) and 1.5 Co–Co (2.73 Å) bonds per nm², for the two new faces together.", "The slab is bare and stoichiometric. A learned potential (PET-OMat) chose its cut and starting positions, from which r²SCAN relaxed it. A reconstruction may have been missed, and no other thickness was tried."], "caution": "Some of these results are doubtful; see the notes after them.", "structure": {"cell": {"a": 6.179, "c": 6.404}, "sites": [["Co", "4f", 0.1561, 0.1561, 0], ["Ga", "4c", 0, 0.5, 0], ["Ga", "8j", 0.3481, 0.3481, 0.2578]], "relaxed_in": "r²SCAN", "starting_structure": "a measured one from the Crystallography Open Database", "slab": {"atoms": 96, "thickness_A": 10.8, "surface_cell": {"a": 8.74, "b": 15.51, "gamma": 90.0}}}, "values": {"surface_energy_J_per_m2": 1.08, "work_function_eV": 4.3, "tensile_surface_stress_averaged_over_directions_N_per_m": 2.0, "outer_atoms_move_out_from_slab_middle_A": {"Ga": -0.05}}, "ground_state": {"method": "r²SCAN", "program": "dft", "energy_above_hull_meV_per_atom": 0, "magnetic_order": "none"}, "notes_on_the_results": {"notes": ["Relaxing moves Ga atoms by up to 1.6 Å, so the values are of a face that has rearranged, and may no longer end as it was cut.", "Another cut of this face gives 1.06 J/m², as the mean of its two sides."]}, "run_times": {"this_property": ["The learned potential PET-OMat, first guess at the structure, which DFT may not use (16 atoms): 8 s on 4 vCPUs (Intel Xeon).", "The learned potential PET-OMat, screening and relaxations of candidate slabs, 3 runs (at most 112 atoms): from 71 s (1 face) to 6.8 min (13 faces) on 16 vCPUs, summing to 9.9 min.", "r²SCAN relaxation in a fixed cell, 6 runs (cell with vacuum): from 54 s (32 atoms, 36 k-points, 6 steps) to 3.1 min (64 atoms, 25 k-points, 6 steps) on 16 vCPUs, summing to 12 min.", "r²SCAN single point, 12 runs: from 17 s (16 atoms, 891 k-points) to 3.0 min (64 atoms, 49 k-points, cell with vacuum) on 16 vCPUs, summing to 17 min.", "Together these used 10 vCPU-hours.", "These runs were for 6 cuts of its faces together."]}}